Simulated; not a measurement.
{"formula": "PtGa2I4Cl4", "space_group": "C2/m", "property": "electric field gradients and quadrupole couplings", "method": {"name": "r²SCAN+rVV10", "program": "dft", "known_error": "In our tests on 74 crystals, 83 quadrupole couplings of various elements lay typically 10% from the measured ones, and within 25% four times in five, though small ones can be far off."}, "notes": ["The gradients are for atoms at rest. Vzz is the tensor's principal value of largest size. A coupling is the size of eQVzz/h, for the isotope's tabulated quadrupole moment Q (Stone, IAEA, INDC(NDS)-0833, 2021). A site's number counts its element's sites in the structure's order.", "Spin–orbit coupling is left out, which can move the gradients at and beside Pt and I. In our tests it moved some heavy elements' by next to nothing, and Bi's in Bi₂Se₃ by over half.", "The remaining notes are on the crystal's structure and ground state.", "With spin–orbit coupling a gap in r²SCAN+rVV10 is usually too narrow, so it needn't be nearer the real one than the gap without."], "caution": "The crystal's structure or ground state is in some doubt; see the notes after the results.", "structure": {"cell": {"a": 12.97, "b": 7.784, "c": 7.134, "beta": 91.24}, "sites": [["Pt", "2a", 0, 0, 0], ["Ga", "4i", 0.2142, 0, 0.3507], ["I", "8j", 0.1135, 0.2362, 0.1623], ["Cl", "4i", 0.1723, 0, 0.6419], ["Cl", "4i", 0.378, 0, 0.3174]], "relaxed_in": "r²SCAN+rVV10", "starting_structure": "a calculated one from the Open Quantum Materials Database"}, "values": {"sites": {"Pt": {"Vzz_1e21_V_per_m2": null}, "Ga": {"Vzz_1e21_V_per_m2": 7.64, "asymmetry": 0.52, "isotope": "69Ga", "quadrupole_coupling_size_MHz": 31.6, "highest_NQR_line_MHz": 16.5}, "I": {"Vzz_1e21_V_per_m2": -62.8, "asymmetry": 0.41, "isotope": "127I", "quadrupole_coupling_size_MHz": 1045, "highest_NQR_line_MHz": 304}, "Cl1": {"Vzz_1e21_V_per_m2": 18.4, "asymmetry": 0.06, "Vzz_axis": "towards a neighbouring Ga", "isotope": "35Cl", "quadrupole_coupling_size_MHz": 36.3, "highest_NQR_line_MHz": 18.1}, "Cl2": {"Vzz_1e21_V_per_m2": 19.3, "asymmetry": 0.03, "Vzz_axis": "towards a neighbouring Ga", "isotope": "35Cl", "quadrupole_coupling_size_MHz": 38.0, "highest_NQR_line_MHz": 19.0}}}, "ground_state": {"method": "r²SCAN+rVV10", "program": "dft", "energy_above_hull_meV_per_atom": 22, "magnetic_order": "none"}, "notes_on_the_results": {"notes": ["In 10²¹ V/m², Vzz comes out as −24.1 (asymmetry 0.01) at Pt. That isn't given as a value, since it's what is left of large parts that cancel, on which our codes have disagreed.", "By Löwdin's projections, Cl1's p orbital along the axis of Vzz holds 1.61 electrons, and the two across it 1.91 each on average; Cl2's p orbital along the axis of Vzz holds 1.60 electrons, and the two across it 1.91 each on average. These counts move charge from anions to cations, so they compare only between sites with like neighbours, and to about 0.03 electron. In our tests such counts followed large changes of a gradient, but not always those of about 10%.", "The remaining notes are on the crystal's structure and ground state.", "In our tests on crystals of molecules, so narrow a gap in r²SCAN+rVV10 was typically 25 to 40% narrower than HSE06's."]}, "run_times": {"this_property": ["r²SCAN+rVV10 single point with electric field gradients (11 atoms, 135 k-points): 12 s on 16 vCPUs (Intel Xeon).", "r²SCAN+rVV10 single point (11 atoms, 135 k-points): 13 s on 16 vCPUs (Intel Xeon).", "Together these used 6.7 vCPU-minutes."]}}